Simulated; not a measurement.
{"formula": "KNdTe4", "space_group": "P4/nbm", "property": "relaxed structure and formation energy", "method": {"name": "r²SCAN+rVV10", "program": "our DFT code", "known_error": "On compounds with a large volume per atom in our tests, it missed measured formation enthalpies by 0.06 eV per atom and volumes by 1.7% on average. Its competing phases and elements may have used any of our builds. Put on one zero, their energies agreed within 0.13 meV per atom in nine of ten, but about one magnetic run in fifty ended in another state."}, "notes": ["A learned potential took the relaxation's first steps, and DFT finished it. No distortion of lower symmetry was looked for, except any that an order of spins or orbitals brings, so the crystal may be unstable against one.", "The values with spin–orbit coupling rest on a further run, with no atom moved. All the others leave it out. In our tests on six compounds, our DFT code and VASP differed by 0.01 eV per atom on average in the coupling's effect on the formation energy.", "The hull is built from a list of measured and predicted phases of these elements, in the same method. Most of those were relaxed by a learned potential and then loosely by DFT, which in a few left the potential's cell as it was.", "The formation energy is relative to bcc K, double hcp Nd and trigonal Te.", "Our list of phases has no other structure of this formula, so none was compared.", "Nd is calculated as trivalent, with its 4f electrons held in the core, so their moment and levels are left out. Its PAW file is pslibrary's, regenerated with an added f projector that was set by agreement with VASP.", "Holding 4f in the core leaves false steps in formation energy from one lanthanide to the next. The energy above the hull mostly cancels these steps. A frozen 4f shell overstates the lanthanides' contraction. In our r²SCAN tests against measured cells, insulators' volumes were typically 2% too large with Pr or Nd and 1 to 2% too small with Dy to Tm, against 0.5% too large with Y, La or Lu.", "Without spin–orbit coupling, a narrow gap in r²SCAN+rVV10 of a compound of Sb, Te, Hg or Tl can be too wide as well as too narrow.", "Its values with spin–orbit coupling are our DFT code's without it, plus the changes that VASP finds in r²SCAN, since our DFT code can't add it with our PAW files that hold 4f electrons in the core."], "caution": "Some of these results are doubtful; see the notes after them.", "values": {"formation_energy_eV_per_atom": -1.138, "energy_above_hull_meV_per_atom": 0, "band_gap_eV": 0.43, "gap_is_direct": false, "least_direct_gap_eV": 1.21, "density_g_per_cm3": 5.54, "volume_Å3_per_atom": 34.67, "magnetic_order_without_4f_moments": "none", "formation_energy_with_spin_orbit_eV_per_atom": -1.127, "band_gap_with_spin_orbit_eV": 0.38, "least_direct_gap_with_spin_orbit_eV": 1.15, "dimensions_of_bonding": 3, "is_polar": false, "nearest_neighbours_Å": {"Te–Te": 2.79, "Nd–Te": 3.27, "K–Te": 3.61}, "neighbours": {"K": "8 Te at 3.61 Å", "Nd": "8 Te at 3.27 Å [NdTe₈ square antiprism]", "Te": "1 Te at 2.79 Å, 2 Nd at 3.27 Å and 2 K at 3.61 Å"}, "lowest_mixture_of_other_formulas": [{"formula": "KNd3Te8", "space_group": "P2_1/c", "share_of_atoms": 0.667, "formation_energy_eV_per_atom": -1.345, "structure_is_from": "the Materials Project"}, {"formula": "K2Te5", "space_group": "C2/m", "share_of_atoms": 0.194, "formation_energy_eV_per_atom": -0.619, "structure_is_by_analogy": true}, {"formula": "K2Te3", "space_group": "Pnma", "share_of_atoms": 0.139, "formation_energy_eV_per_atom": -0.858, "structure_is_from": "the Materials Project"}], "energy_above_that_mixture_meV_per_atom": -2}, "measured": ["Measured at an unlisted temperature: a = 6.911 Å and c = 8.740 Å (Stöwe et al., Zeitschrift für anorganische und allgemeine Chemie 629, 321, 2003; COD 1535180). The relaxed volume is 0.3% smaller. In the measured cell, the relaxed fractional coordinates put every atom within 0.04 Å of its measured place.", "Measured: volume 34.78 Å³/atom (diffraction)."], "structure": {"origin_choice": 2, "cell": {"a": 6.921, "c": 8.686}, "sites": [["K", "2a", 0.25, 0.25, 0], ["Nd", "2b", 0.25, 0.25, 0.5], ["Te", "8m", 0.1073, 0.8927, 0.2807]], "relaxed_in": "r²SCAN+rVV10", "before_relaxation": {"source": "a measured one from the Crystallography Open Database", "space_group": "P4/nbm", "origin_choice": 2, "cell": {"a": 6.911, "c": 8.74}, "sites": [["K", "2a", 0.25, 0.25, 0], ["Nd", "2b", 0.25, 0.25, 0.5], ["Te", "8m", 0.1078, 0.8922, 0.2848]]}}, "notes_on_the_results": {"notes": ["With a gap as narrow as this crystal's, r²SCAN+rVV10 can put the wrong valley lowest, as it does in Ge.", "Through its 8 Te, Nd shares edges with 4 Nd. That count leaves out K.", "The relaxed crystal is itself among the listed phases, one from the Materials Project, and the Materials Project or the COD lists a sample in its space group.", "No moments survive from a start with parallel spins.", "The band gap is indirect, from Γ to a point near k = (0.29, 0.29, 0). The least direct gap lies at Γ. Here k is in the reciprocal axes of the conventional cell.", "In VASP's r²SCAN, the gap with spin–orbit coupling is 0.39 eV, against 0.44 eV without it."]}, "run_times": {"relaxation_and_ground_state": ["Our DFT code, r²SCAN+rVV10 single point, 3 runs (12 atoms): from 16 s (96 k-points) to 20 s (128 k-points) on 4 vCPUs (AMD EPYC), summing to 55 s.", "Our DFT code, r²SCAN+rVV10 relaxation (12 atoms, 54 k-points, 7 steps): 17 s on 16 vCPUs (AMD EPYC).", "Our DFT code, r²SCAN+rVV10 single point with band energies (12 atoms, 64 k-points, bands at 39 k-points): 10 s on 16 vCPUs (AMD EPYC).", "Our DFT code, r²SCAN+rVV10 single point with band energies (12 atoms, 64 k-points, bands at 10 k-points): 15 s on 4 vCPUs (AMD EPYC)."]}}